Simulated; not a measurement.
{"formula": "La3AlO6", "space_group": "Cmc2_1", "property": "self-trapping of a carrier as a small polaron", "of": {"carrier": "hole"}, "method": {"name": "r²SCAN supercell at one k-point, searched from several distortions in PBEsol, with the carrier's self-interaction avoided by taking its energy from an orbital of the distorted, neutral cell and its forces from a run with a twentieth of it, and corrected for the cell's size", "program": "VASP 6.6.1, with our DFT code for the permittivities, and pydefect 0.10.1 for the correction", "known_error": "In 34 cases in oxides and halides, of which only three were free holes, it agreed with measurement on whether a carrier traps itself."}, "notes": ["The remaining notes are on the crystal's structure and ground state.", "The gap in r²SCAN is typically 20 to 30% too narrow, by our tests."], "values": {"trapping_energy_eV": null}, "structure": {"cell": {"a": 9.367, "b": 11.782, "c": 5.637}, "sites": [["La", "4a", 0, 0.1062, 0], ["La", "8b", 0.1929, 0.3924, 0.0357], ["Al", "4a", 0, 0.307, 0.5763], ["O", "4a", 0, 0.2875, 0.2642], ["O", "4a", 0, 0.4487, 0.6876], ["O", "8b", 0.147, 0.2418, 0.726], ["O", "8b", 0.159, 0.0107, 0.2715]], "relaxed_in": "r²SCAN", "starting_structure": "a calculated one from the Materials Project"}, "ground_state": {"method": "r²SCAN", "program": "our DFT code", "energy_above_hull_meV_per_atom": 23, "magnetic_order": "none"}, "notes_on_the_results": {"notes": ["The supercell has 80 atoms, and its images lie 10.9 Å apart. In that cell, at one mean-value k-point, away from Γ, VASP relaxed five starting distortions with PBEsol, and then with r²SCAN the three lowest that stayed localised. In r²SCAN, at that k-point, the undistorted cell's highest filled orbital is 90% on O and 10% on La, counting only what lies within spheres about the atoms. The hole's level is the energy of the highest filled orbital of the distorted, neutral cell.", "Self-trapping energy: not settled, since not every starting structure's relaxation finished, and one that didn't might have led to the lowest state. Another starting structure left the hole on a pair of O that were 2.75 Å apart, where it gains 0.56 eV over a free one at the valence-band top, so by this method the trapping energy is at least that.", "In that state its level lies 1.85 eV above the valence-band top. These numbers, and the structure below, are only for information and may be wrong.", "The carrier is shared by two O, which close from 2.75 to 2.47 Å and hold 44% of its orbital each.", "These energies already include pydefect's correction for the cell's small size, mostly for the ions' polarisation beyond it. It lowers the hole's energy by 0.37 eV and deepens its level by 0.74 eV, but those parts depend on the supercell. The correction uses a high-frequency permittivity of 3.9, and a static permittivity of 16.1 to 18.8 by axis."]}, "run_times": {"this_property": ["Our DFT code, r²SCAN single point (20 atoms, 32 k-points): 15 s on 4 vCPUs (AMD EPYC).", "Our DFT code, r²SCAN DFPT Γ-point phonons, permittivity and Born charges with their ground state (20 atoms, 32 k-points, further k-points of its own for the field's response): 48 s on 16 vCPUs (AMD EPYC).", "pydefect, finite-size charge corrections, 6 runs: 3 to 6 s each on 4 vCPUs (AMD EPYC), summing to 25 s."]}}